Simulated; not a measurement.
{"formula": "MgSnSb2", "space_group": "I-42d", "property": "point defect", "of": {"defect": "C on Sb's site"}, "method": {"name": "HSE06 supercell at one k-point, with the atoms held where r²SCAN+rVV10 left them after a search in PBEsol, and corrected for its size", "program": "VASP 6.6.1, with our DFT code for the band gap and the permittivities, and pydefect 0.10.1 for the correction", "known_error": "Only two deep acceptors' levels were checked, which were 0.06 and 0.13 eV deeper than measured."}, "notes": ["Charges from +1 to −1 were calculated, in a supercell of 48 atoms whose images lie 12.2 Å apart. There, at one mean-value k-point, away from Γ, VASP relaxed eleven defect structures with PBEsol, and then, with r²SCAN+rVV10, the best at each charge that the defect held. A relaxation stops, often at its first step in the second functional, once it is predicted to gain under 4 meV more in the first or 8 meV in the second, and that gain is counted. One that runs out of steps may have up to 50 meV left. The size correction (after Kumagai and Oba) uses a static permittivity of 13.3 to 14.1 by axis.", "Only the nearest neighbours are listed, so longer bonds may be left out.", "A shallow level's depth isn't the hybrid's own, since the model takes its mass and permittivity from the study in r²SCAN.", "The remaining notes are on the crystal's structure and ground state.", "Without spin–orbit coupling, a narrow gap in r²SCAN+rVV10 of a compound of Sb, Te, Hg or Tl can be too wide as well as too narrow.", "With spin–orbit coupling a gap in r²SCAN+rVV10 is usually too narrow, so it needn't be nearer the real one than the gap without."], "caution": "Some of these results are doubtful; see the notes after them.", "structure": {"cell": {"a": 6.538, "c": 12.842}, "sites": [["Mg", "4a", 0, 0, 0], ["Sn", "4b", 0, 0, 0.5], ["Sb", "8d", 0.249, 0.25, 0.125]], "relaxed_in": "r²SCAN+rVV10", "starting_structure": "a calculated one, made by putting other elements into a structure from the Materials Project or the Crystallography Open Database and relaxing it with the learned potential PET-OMat"}, "values": {"host_band_gap_eV": 1.02, "stable_charges": [0, -1], "transition_levels": [{"charges": "0/-1", "above_valence_band_eV": 0.02, "below_conduction_band_eV": 1.0, "kind": "shallow acceptor"}]}, "ground_state": {"method": "r²SCAN+rVV10", "program": "our DFT code", "energy_above_hull_meV_per_atom": 22, "magnetic_order": "none"}, "notes_on_the_results": {"notes": ["VASP then ran HSE06 on two of the defect's structures and on the perfect cell, with the atoms held. Those are the states that were stable in r²SCAN or might become so, and the hybrid hasn't tested any other charge. The valence-band top is the perfect cell's highest level, moved by r²SCAN's step from its k-point to the true top, and the gap of 1.0 eV is HSE06's by our DFT code. These values leave out spin–orbit coupling, which narrows the ground state's gap by 0.18 eV.", "As the Fermi level rises through the gap, the defect's charge goes from 0 to −1. (0/−1) is shallow: no deeper state of its hole was found, and a hydrogen-like model with a calculated band mass of 0.28 free-electron masses binds it by roughly 0.02 eV. No positive state was found to be stable in the gap.", "Counting from the valence-band top, the study from r²SCAN+rVV10's energies, in the same gap, has (0/−1) shallow, about 0.02 eV from the valence-band top by a hydrogen-like model.", "At a charge of −1, it has 2 Mg at 2.20 Å and 2 Sn at 2.20 Å, where Sb had 2 Mg at 2.81 Å and 2 Sn at 2.82 Å, and 2 Mg atoms have moved 0.7 Å towards the defect's site.", "In HSE06 some of the charge is in a band at a charge of 0, so that state is left out.", "These further numbers aren't settled. A state at a charge of 0 isn't counted, since some of the charge is in a band. If it is counted, then by HSE06's own states, at 0 and −1, (0/−1) lies 0.07 eV above the valence-band top. The energy of so spread a hole depends on the cell. At its one k-point, the perfect crystal's highest filled level lies 0.21 eV below the valence-band top, and the hole gains up to 0.08 eV by exchange with itself."]}, "run_times": {"this_property": ["Our DFT code, r²SCAN single point, 2 runs (8 atoms): 6 s (32 k-points) and 10 s (147 k-points) on 4 vCPUs.", "Our DFT code, r²SCAN single point with band energies, 3 runs (8 atoms, 75 k-points): from 5 s (bands at 4 k-points) to 23 s (bands at 61 k-points) on 4 vCPUs, summing to 37 s.", "Our DFT code, HSE06 single point with band energies (8 atoms, 75 k-points, bands at 2 k-points): 45 s on 16 vCPUs (AMD EPYC).", "Our DFT code, r²SCAN DFPT Γ-point phonons, permittivity and Born charges with their ground state (8 atoms, 75 k-points, further k-points of its own for the field's response): 1.9 min on 4 vCPUs (AMD EPYC 9R45).", "pydefect, finite-size charge corrections, 11 runs: 2 s each on 4 vCPUs, summing to 22 s.", "Its runs, timed or not, include those on the perfect crystal, and the semilocal search for the defect's structures."]}}